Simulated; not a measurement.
{"formula": "Ta2CS2", "space_group": "P-3m1", "property": "Raman spectrum", "method": {"name": "harmonic modes at Γ, from force constants by displacements in r²SCAN+rVV10", "program": "The DFT code, with our own scripts for the modes and their symmetries", "known_error": "In our tests on 8 metals, half of 23 measured Raman lines were met within 2.1%, but three were 13 to 15% off."}, "notes": ["The lines' areas aren't calculated.", "The k-points can move a metal's low modes far: in our tests a denser mesh raised one by half in one metal, and made a large imaginary one real in another.", "The values leave out spin–orbit coupling."], "caution": "Some of these results are doubtful; see the notes after them.", "values": {"lines_allowed_by_symmetry": 4, "strongest_line_cm-1": null, "strongest_line_percent_of_area": null, "strongest_line_efficiency_1e-9_per_cm_per_sr": null, "total_efficiency_1e-9_per_cm_per_sr": null, "lines": [{"frequency_cm-1": 109, "symmetry": "Eg", "kinetic_energy_and_motion": "Ta 92%"}, {"frequency_cm-1": 184, "symmetry": "A1g", "kinetic_energy_and_motion": "Ta 84%, S 16%"}, {"frequency_cm-1": 233, "symmetry": "Eg", "kinetic_energy_and_motion": "S 92%"}, {"frequency_cm-1": 394, "symmetry": "A1g", "kinetic_energy_and_motion": "S 84%, Ta 16%"}], "optical_modes_by_where_symmetry_allows_them": {"Raman": "2A1g + 2Eg", "infrared": "2A2u + 2Eu"}}, "structure": {"cell": {"a": 3.275, "c": 8.623}, "sites": [["Ta", "2d", "1/3", "2/3", 0.1369], ["C", "1a", 0, 0, 0], ["S", "2d", "1/3", "2/3", 0.6769]], "relaxed_in": "r²SCAN+rVV10", "starting_structure": "a calculated one from the Materials Project"}, "ground_state": {"method": "r²SCAN+rVV10", "program": "dft", "energy_above_hull_meV_per_atom": 14, "magnetic_order": "none"}, "notes_on_the_results": {"notes": ["In r²SCAN+rVV10 the crystal has no gap, so any laser would be in resonance.", "A separate calculation of its harmonic spectrum, by frozen waves, found no imaginary mode at its own wavevectors.", "The remaining notes are on the crystal's structure and ground state.", "The crystal lies 14 meV per atom above another structure of this formula, one from our own calculations in space group P3m1."]}, "run_times": {"this_property": ["r²SCAN+rVV10 finite-difference Γ-point phonons with their ground state (5 atoms, 1,125 k-points): 58 s on 16 vCPUs (AMD EPYC)."]}}